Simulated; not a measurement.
{"formula": "TiTa4Fe5", "space_group": "P4/mmm", "property": "orbital make-up of the electronic states", "method": {"name": "r²SCAN, with Löwdin's projections of the states", "program": "our DFT code", "known_error": "In our tests on 61 crystals, our DFT code and VASP agreed within 0.05 eV on a centre and 1 point on a share nine times in ten, but another choice of orbitals often changes a share by 10 to 60% of itself, and typically moves a centre by 0.1 eV, or by 0.3 for an early metal's d and 0.7 for a metal's p."}, "notes": ["Our DFT code projects the states on free atoms' orbitals, made orthogonal by Löwdin's method, and our own script averages over energy, so counts and shares are approximate.", "A shell's centre is the mean energy of the middle 80% of its filled states, over all its element's atoms, and its marks are the means around their 10% and 90% points. Its count includes its share of the bonds, so a formally empty shell has one too.", "Energies are from the Fermi level, and states are counted down to −12 eV, or −17 for Ti 3d and Ta 5d. A shell may have gaps between its marks, so its centre is a mean and needn't be a level. Weight in a distant band can pull a mark far out, and the centre too.", "Densities of states are of both spins, and are converged to about 5%, except beside narrow peaks and in dips. Those at the Fermi level are averaged over about 0.1 eV, so beside a steep edge they take in its tail.", "The rest of the states lies in shells that aren't named, such as most elements' outer s, or in no orbital, as between the atoms. Most metals' empty p shells aren't projected on, so their neighbours' counts and shares take in part of that weight.", "These states are calculated without spin–orbit coupling, which would split Ta 5d.", "The remaining notes are on the crystal's structure and ground state.", "r²SCAN puts the magnetic metals Cr, Fe and Co too low in energy beside many of their compounds, so one that has been made can seem unstable, most of all where that element is among its competing phases.", "r²SCAN can give a metal moments that are too large, or that the real one lacks, and can choose the wrong order."], "values": {"filled_shells": {"Ti 3d": {"electrons_per_atom": 2.9, "centre_eV": -2.03, "lower_mark_eV": -3.8, "upper_mark_eV": -0.7}, "Ta 5d": {"electrons_per_atom": 4.0, "centre_eV": -2.84, "lower_mark_eV": -4.7, "upper_mark_eV": -0.8}, "Fe 3d": {"electrons_per_atom": 6.9, "centre_eV": -2.11, "lower_mark_eV": -3.8, "upper_mark_eV": -0.7}}, "states_at_the_fermi_level_per_eV_per_atom": 0.61, "mean_states_per_eV_per_atom_in_ranges_from_the_fermi_level": {"−1.5 to 0 eV": 1.05, "−0.3 to 0 eV": 0.7, "0 to 0.3 eV": 0.61, "0 to 1.5 eV": 0.76}, "shares_at_the_fermi_level_percent": {"Ta 5d": 39, "Fe 3d": 38, "Ti 3d": 7, "the rest": 17}, "states_at_the_fermi_level_per_eV_per_atom_of_its_element": {"Ti 3d": 0.4, "Ta 5d": 0.6, "Fe 3d": 0.46}}, "structure": {"cell": {"a": 3.046, "c": 15.234}, "sites": [["Ti", "1a", 0, 0, 0], ["Ta", "2g", 0, 0, 0.1965], ["Ta", "2g", 0, 0, 0.3988], ["Fe", "1d", 0.5, 0.5, 0.5], ["Fe", "2h", 0.5, 0.5, 0.0983], ["Fe", "2h", 0.5, 0.5, 0.2983]], "relaxed_in": "r²SCAN", "starting_structure": "a calculated one from the Alexandria database"}, "ground_state": {"method": "r²SCAN", "program": "our DFT code", "energy_above_hull_meV_per_atom": 43, "magnetic_order": "ferrimagnetic"}, "notes_on_the_results": {"notes": ["Within 1.5 eV of the Fermi level the density of states, per eV and atom and averaged over about 0.1 eV, is highest (1.64) at the lower end of that range. Within 1.5 eV of the Fermi level it is lowest (0.60) at +0.05 eV."]}, "run_times": {"this_property": ["Our DFT code, r²SCAN single point with density of states (10 atoms, 432 k-points, 2,420-point k-mesh for the density of states, spin-polarised): 45 s on 16 vCPUs (AMD EPYC)."]}}